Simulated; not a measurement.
{"formula": "BaMgSiO4", "space_group": "P6_3", "property": "electronic permittivity and Born charges", "method": {"name": "HSE06 perturbation theory, with the ions held, on the structure from r²SCAN", "program": "dft", "known_error": "In our tests of HSE06 on 19 crystals without moments, the electronic permittivity was typically 2% from the measured one, and at worst 35% too low."}, "notes": ["The indices and the reflectance, at normal incidence, hold well below the gap and above the vibrations, and the polarisability is by Clausius and Mossotti's relation. A single permittivity is a mean over directions, and the single index and the reflectance follow from the mean electronic permittivity. The principal indices are listed lowest first, and the birefringence is their spread.", "Tensors have x along a and y in the plane of a and b, and a Born tensor is that of the atom at its site's listed position, with a row for each direction of the field. An element's sites are numbered in the structure's order.", "The structure's stability wasn't tested in HSE06.", "The remaining notes are on the crystal's structure and ground state.", "The gap in r²SCAN is typically 20 to 30% too narrow, by our tests."], "structure": {"cell": {"a": 9.128, "c": 8.757}, "sites": [["Ba", "2a", 0, 0, 0], ["Ba", "2b", "1/3", "2/3", 0.0172], ["Ba", "2b", "1/3", "2/3", 0.5247], ["Mg", "6c", 0.0124, 0.3317, 0.2132], ["Si", "6c", 0.0116, 0.3398, 0.8179], ["O", "6c", 0.0619, 0.3498, 0.9982], ["O", "6c", 0.0908, 0.236, 0.7326], ["O", "6c", 0.0939, 0.5343, 0.7568], ["O", "6c", 0.194, 0.7632, 0.3005]], "relaxed_in": "r²SCAN", "starting_structure": "a calculated one from the Materials Project"}, "values": {"electronic_permittivity": 2.71, "refractive_index": 1.65, "principal_refractive_indices": [1.646, 1.646, 1.648], "birefringence": 0.001, "reflectance_below_the_gap": 0.06, "electronic_polarisability_Å3_per_formula_unit": 9.13, "electronic_permittivity_tensor": [[2.71, 0, 0], [0, 2.71, 0], [0, 0, 2.72]], "born_charges_e": [{"site": "Ba1", "mean": 2.66, "tensor": [[2.56, -0.01, 0], [0.01, 2.56, 0], [0, 0, 2.86]]}, {"site": "Ba2", "mean": 2.6, "tensor": [[2.6, -0.04, 0], [0.04, 2.6, 0], [0, 0, 2.61]]}, {"site": "Ba3", "mean": 2.67, "tensor": [[2.43, -0.07, 0], [0.07, 2.43, 0], [0, 0, 3.17]]}, {"site": "Mg", "mean": 1.92, "tensor": [[2.0, 0.04, 0], [-0.05, 1.93, -0.01], [-0.05, -0.01, 1.83]]}, {"site": "Si", "mean": 2.88, "tensor": [[2.96, 0.07, 0.03], [-0.09, 2.98, 0.08], [0.01, -0.03, 2.7]]}, {"site": "O1", "mean": -1.89, "tensor": [[-1.43, -0.11, -0.16], [-0.07, -1.86, -0.06], [-0.15, -0.03, -2.38]]}, {"site": "O2", "mean": -1.86, "tensor": [[-1.99, 0.25, 0.37], [0.32, -1.82, -0.28], [0.41, -0.23, -1.76]]}, {"site": "O3", "mean": -1.85, "tensor": [[-1.64, 0.04, -0.06], [0.06, -2.26, 0.37], [-0.07, 0.4, -1.66]]}, {"site": "O4", "mean": -1.84, "tensor": [[-2.2, -0.32, 0.01], [-0.29, -1.73, 0.2], [0, 0.21, -1.61]]}]}, "ground_state": {"method": "r²SCAN", "program": "dft", "energy_above_hull_meV_per_atom": 22, "magnetic_order": "none"}, "run_times": {"this_property": ["HSE06 single point (42 atoms, 2×2×2 k-mesh): 20 s on 16 vCPUs (AMD EPYC).", "HSE06 DFPT permittivity and Born charges with their ground state (42 atoms, 2×2×2 k-mesh, further k-points of its own for the field's response): 1.9 min on 32 vCPUs (AMD EPYC).", "Together these used 66 vCPU-minutes."]}}